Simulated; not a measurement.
{"formula": "MnCu7", "space_group": "Fm-3m", "property": "magnetic ground state among collinear orders", "method": {"name": "r²SCAN", "program": "dft", "known_error": "On metals of V to Ni other than oxides and halides in our tests, it told rightly whether a magnet has a net moment or is an antiferromagnet in 82 of 96, made strong magnets' net moments 14% too large on average, and gave moments to 13 of 22 that have no magnetic order. Its competing phases and elements may have used one too. Put on one zero, their energies agreed within 0.13 meV per atom in nine of ten, but about one magnetic run in fifty ended in another state."}, "notes": ["The moments are spins alone, and a site's is that within a sphere whose radius is about 0.4 of its atom's shortest bond.", "A label such as Cu2 counts that element's sites, in the structure's order.", "r²SCAN can give a metal moments that are too large, or that the real one lacks, and can choose the wrong order."], "caution": "Some of these results are doubtful; see the notes after them.", "structure": {"cell": {"a": 7.248}, "sites": [["Mn", "4a", 0, 0, 0], ["Cu", "4b", 0.5, 0.5, 0.5], ["Cu", "24d", 0, 0.25, 0.25]], "relaxed_in": "r²SCAN", "starting_structure": "an ordered model of a disordered alloy, made by putting other elements into a structure from the Materials Project or the Crystallography Open Database and relaxing it with the learned potential PET-OMat"}, "values": {"magnetic_order": "antiferromagnetic", "kind_of_order_is_decided_in_this_method": true, "net_moment_μB_per_formula_unit": 0.0, "site_moments_μB": {"Mn": [3.89, -3.89], "Cu2": [0.04, -0.04, 0.0]}, "list_of_orders": [{"order": "the ground state's order (spins opposed in 2/3 of the Mn–Mn pairs at 5.13 Å and none at 7.25 Å)", "energy_meV_per_magnetic_atom": -52}, {"order": "spins opposed in 2/3 of the Mn–Mn pairs at 5.13 Å and 1/3 at 7.25 Å", "energy_meV_per_magnetic_atom": -50}, {"order": "spins opposed in half of the Mn–Mn pairs at 5.13 Å and all at 7.25 Å", "energy_meV_per_magnetic_atom": -10.5}, {"order": "parallel spins", "energy_meV_per_magnetic_atom": 0}]}, "ground_state": {"method": "r²SCAN", "program": "dft", "energy_above_hull_meV_per_atom": 37}, "notes_on_the_results": {"notes": ["By their coarse meshes of k-points, the list's energies can be several meV off.", "Spins are opposed in 2/3 of the Mn–Mn pairs at 5.13 Å and in none at 7.25 Å. The spins form alternating (100) layers, 3.6 Å apart.", "This is the lowest state found from four collinear starts. The list's distances and energies, per Mn, are from rougher runs with fewer k-points, on the structure relaxed from parallel spins. With the two compared states relaxed and with the full k-points, this state lies 39 meV per Mn below parallel spins.", "In its magnetic order, a distortion strains the crystal by up to 0.5%, which is averaged out in the structure that is given."]}}